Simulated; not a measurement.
{"formula": "Ba4SnBi", "space_group": "I4_1/amd", "property": "magnetic ground state among collinear orders", "method": {"name": "r²SCAN", "program": "dft", "known_error": "On metals with no moment on V to Ni or in an f shell in our tests, it told rightly whether a magnet has a net moment or is an antiferromagnet in 4 of 7, gave moments to 7 of 18 that have no magnetic order, and made weak magnets' moments several times too large. Its competing phases and elements may have used any of our builds. Put on one zero, their energies agreed within 0.13 meV per atom in nine of ten, but about one magnetic run in fifty ended in another state."}, "notes": ["The moments are spins alone, and a site's is that within a sphere whose radius is about 0.4 of its atom's shortest bond.", "The values with spin–orbit coupling rest on a further run, with no atom moved and the spins started along c. All the others leave it out.", "The polarisation is averaged over about 0.1 eV."], "caution": "Some of these results are doubtful; see the notes after them.", "structure": {"origin_choice": 2, "cell": {"a": 8.401, "c": 16.807}, "sites": [["Ba", "16f", 0.2441, 0, 0], ["Sn", "4a", 0, 0.75, 0.125], ["Bi", "4b", 0, 0.25, 0.375]], "relaxed_in": "r²SCAN", "starting_structure": "a calculated one from the Alexandria database"}, "values": {"magnetic_order": "ferromagnetic", "kind_of_order_is_decided_in_this_method": true, "net_moment_μB_per_formula_unit": 0.96, "magnetisation_T": 0.038, "site_moments_μB": {"Ba": 0.05, "Sn": -0.04}, "spin_polarisation_at_fermi_level_percent": 48, "with_spin_orbit": {"net_spin_moment_μB_per_formula_unit": 0.98}, "without_it_on_the_same_k_points": {"net_spin_moment_μB_per_formula_unit": 0.98}, "list_of_orders": [{"order": "parallel spins", "energy_meV_per_magnetic_atom": 0}, {"order": "no moments", "energy_meV_per_magnetic_atom": 8.4}]}, "ground_state": {"method": "r²SCAN", "program": "dft", "energy_above_hull_meV_per_atom": 31}, "notes_on_the_results": {"notes": ["By their coarse meshes of k-points, the list's energies can be several meV off.", "DFT often gives a metal weak moments that the real one lacks, so this one's may not be real.", "This is the lowest state found from seven collinear starts. The list's distances and energies, per Ba or Sn atom, are from rougher runs with fewer k-points, on the structure relaxed from parallel spins. With the full k-points, and relaxed only where that promised a gain, the best other state lies 8.0 meV per Ba or Sn atom higher. Most of the moment lies outside the spheres of the atoms that count as magnetic, so these energies aren't couplings between those atoms' spins.", "The minority spin has a gap of 0.75 eV, with the Fermi level within 0.05 eV of its upper edge."]}}